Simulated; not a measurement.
{"formula": "Rb2S2", "space_group": "Immm", "property": "refractive index and optical absorption", "method": {"name": "r²SCAN+rVV10 by independent particles, moved to HSE06's gap, without excitons, local fields, phonons or spin–orbit coupling", "program": "dft", "known_error": "In our tests on 54 crystals with direct gaps over 1.2 eV, it missed the refractive index measured below the gap by 3% on average, while Abbe numbers were about a quarter too high, and absorption near the edge was often only half the measured."}, "notes": ["Local fields, which are strong in a molecule or a molecular ion, would lower the index most along its bonds, and can halve the birefringence.", "The onsets share the error of HSE06's gap. In our tests on 150 semiconductors to which it gave 1 to 4 eV, HSE06 missed the measured gap by 0.3 eV on average, and was up to about 1 eV too narrow in ionic ones.", "Coordinates of k are in the reciprocal axes of the conventional cell.", "The remaining notes are on the crystal's structure and ground state.", "A real form can lie above another if it is made at high pressure or temperature. DFT can also misrank two forms, as r²SCAN puts rutile above anatase, and hcp Co above bcc.", "The gap in r²SCAN+rVV10 is typically 20 to 30% too narrow, by our tests."], "values": {"refractive_index_at_long_wavelengths": 1.74, "electronic_permittivity": 3.02, "refractive_index_at_589_nm": 1.79, "refractive_index_at_589_nm_by_polarisation": {"along a": 1.72, "along b": 1.93, "along c": 1.7}, "birefringence_at_long_wavelengths": 0.197, "birefringence_at_589_nm": 0.223, "abbe_number": 19, "onset_of_direct_absorption_at_1_per_μm_eV": 3.03, "onset_above_band_gap_eV": 0.27, "onset_of_direct_absorption_at_10_per_μm_eV": 4.67, "direct_absorption_at_589_nm_per_μm": 0, "efficiency_of_an_ideal_solar_cell_0.5_μm_thick_by_direct_absorption_percent": 3.6}, "structure": {"cell": {"a": 4.942, "b": 6.856, "c": 8.585}, "sites": [["Rb", "4i", 0, 0, 0.2729], ["S", "4g", 0, 0.3453, 0]], "relaxed_in": "r²SCAN+rVV10", "starting_structure": "a calculated one from the Materials Project"}, "ground_state": {"method": "r²SCAN+rVV10", "program": "dft", "energy_above_hull_meV_per_atom": 15, "magnetic_order": "none"}, "notes_on_the_results": {"notes": ["Every transition is moved up by 0.83 eV, which makes the least direct gap 2.96 eV, as in HSE06. The band gap in HSE06 is 2.76 eV, and without phonons nothing is absorbed between the two.", "The transition across r²SCAN+rVV10's least direct gap, at a point near k = (0, 0.5, 0), is weak: its Kane energy 2|p|²/m is 0.15 eV, as a mean over polarisations (0.44 along a, 0.00 along b and 0.00 along c). No transition at that point up to 3.0 eV higher has a mean Kane energy of 1 eV.", "Some polarisation reaches 1 per μm at 2.97 eV, and at 4.40 eV all of them do, a spread of 1.43 eV. By axis, it is first reached at 2.97 eV along a, 3.46 eV along b and 4.40 eV along c.", "Up to 10 eV, the mean ε₂, smoothed, has peaks of 1.3 at 4.9 eV, 1.8 at 6.3 eV, 7.3 at 7.2 eV and 4.8 at 8.3 eV.", "Sunlight (AM1.5G) offers 3.4 mA/cm² above the band gap of 2.76 eV, of which a film 500 nm thick on a mirror, with no reflection at its front, absorbs 1.6 by direct transitions. With only the radiative loss of a perfect absorber with that gap, a film's efficiency would be 3.6%.", "The remaining notes are on the crystal's structure and ground state.", "The crystal lies 15 meV per atom above another structure of this formula, one built by analogy with a form of RbTe, in space group Pbam."]}, "run_times": {"this_property": ["HSE06 single point with band energies (4 atoms, 75 k-points, bands at 6 k-points): 9 s on 16 vCPUs (AMD EPYC).", "r²SCAN+rVV10 single point with independent-particle optics, 2 runs (4 atoms, 144 k-points): 11 s (1 k-point for the optics, 10 empty bands) and 42 s (26 empty bands) on 4 vCPUs (AMD EPYC).", "Together these used 5.9 vCPU-minutes."]}}